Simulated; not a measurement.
{"formula": "K2PdVS4", "space_group": "Fddd", "property": "Bader charges", "method": {"name": "r²SCAN+rVV10, with Bader's analysis of the density", "program": "our DFT code", "known_error": "In our tests on over 100 crystals, our DFT code's and VASP's mean charges of an element differed by 0.01 e in the median, and by about 0.3 e at most, in perchlorates, where our DFT code's match a calculation with all the electrons."}, "notes": ["A Bader charge is not an oxidation state: in a salt it's usually smaller, and in an alloy it also counts how the atoms share the space.", "Our own script averages the atoms' charges, and gives any maximum of the density on a bond between two like atoms of a non-metal or metalloid to those atoms.", "Electrons between the atoms, as in an electride, count as an atom's unless the density has a maximum there."], "caution": "The crystal's structure or ground state is in some doubt; see the notes after the results.", "structure": {"origin_choice": 2, "cell": {"a": 5.564, "b": 12.794, "c": 21.698}, "sites": [["K", "16g", 0.125, 0.125, 0.3024], ["Pd", "8a", 0.125, 0.125, 0.125], ["V", "8b", 0.125, 0.125, 0.625], ["S", "32h", 0.0983, 0.272, 0.8189]], "relaxed_in": "r²SCAN+rVV10", "starting_structure": "a calculated one from the Alexandria database"}, "values": {"mean_charges_e": {"K": 0.84, "Pd": 0.13, "V": 1.53, "S": -0.83}, "mean_basin_volumes_Å3": {"K": 21.5, "Pd": 20.5, "V": 9.7, "S": 30.0}}, "ground_state": {"method": "r²SCAN+rVV10", "program": "our DFT code", "energy_above_hull_meV_per_atom": 82, "magnetic_order": "antiferromagnetic", "kind_of_order_is_decided_in_this_method": false}, "notes_on_the_results": {"notes": ["The remaining notes are on the crystal's structure and ground state.", "The magnetic order is undecided, since the lowest states are too close to rank with confidence. Only some starts reach its moments, and DFT often gives such a metal moments that the real one lacks, so this one's may not be real."]}, "run_times": {"this_property": ["Our DFT code, r²SCAN+rVV10 single point with Bader charges (16 atoms, 320 k-points, spin-polarised): 4.7 min on 16 vCPUs (Intel Xeon)."]}}